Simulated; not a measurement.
{"formula": "AgCdCr4Se8", "space_group": "F-43m", "property": "relaxed structure and formation energy", "method": {"name": "r²SCAN", "program": "dft", "known_error": "On magnetic metals in our tests, it missed measured formation enthalpies by 0.08 eV per atom and volumes by 2% on average. Its competing phases and elements may have used any of our builds. Put on one zero, their energies agreed within 0.13 meV per atom in nine of ten, but about one magnetic run in fifty ended in another state."}, "notes": ["A learned potential took the relaxation's first steps, and DFT finished it. No distortion of lower symmetry was looked for, except any that an order of spins or orbitals brings, so the crystal may be unstable against one.", "The hull is built from a list of measured and predicted phases of these elements, in the same method. Most of those were relaxed by a learned potential and then loosely by DFT, which in a few left the potential's cell as it was.", "In our tests the cohesive energies of 22 transition metals missed by 0.4 eV per atom on average, and a compound carries its elements' errors in proportion.", "The states at the Fermi level are averaged over about 0.1 eV.", "A label such as Se1 counts that element's sites, in the structure's order.", "Our list of phases has no other structure of this formula, so none was compared.", "The relaxed crystal is itself among the listed phases, one from the Materials Project.", "Without a U, r²SCAN can turn an insulating sulfide or selenide with moments into a metal, as r²SCAN did GaV₄S₈ in our tests, though most such metals had no gap in HSE06 either.", "r²SCAN can give a metal moments that are too large, or that the real one lacks, and can choose the wrong order."], "values": {"formation_energy_eV_per_atom": -0.742, "energy_above_hull_meV_per_atom": 4, "cohesive_energy_eV_per_atom": 3.46, "band_gap_eV": 0.0, "states_at_fermi_level_per_eV_per_atom": 0.35, "unenhanced_sommerfeld_coefficient_mJ_per_K2_per_mol_of_atoms": 0.83, "density_g_per_cm3": 5.67, "volume_Å3_per_atom": 22.16, "magnetic_order": "ferromagnetic", "kind_of_order_is_decided_in_this_method": true, "net_moment_μB_per_formula_unit": 11.22, "dimensions_of_bonding": 3, "is_polar": false, "nearest_neighbours_Å": {"Cr–Se": 2.53, "Ag–Se": 2.58, "Cd–Se": 2.6}, "neighbours": {"Ag": "4 Se at 2.58 Å [AgSe₄ tetrahedron]", "Cd": "4 Se at 2.60 Å [CdSe₄ tetrahedron]", "Cr": "6 Se (3 at 2.53 and 3 at 2.56 Å) [CrSe₆ octahedron, angles 82 to 97°]", "Se1": "3 Cr at 2.56 Å and 1 Cd at 2.60 Å", "Se2": "3 Cr at 2.53 Å and 1 Ag at 2.58 Å"}, "shortest_distances_of_other_pairs_Å": {"Cr–Cr": 3.75}, "lowest_mixture_of_other_formulas": [{"formula": "AgCr2Se4", "space_group": "Fd-3m", "share_of_atoms": 0.5, "formation_energy_eV_per_atom": -0.652, "structure_is_by_analogy": true}, {"formula": "CdCr2Se4", "space_group": "Fd-3m", "share_of_atoms": 0.5, "formation_energy_eV_per_atom": -0.84, "structure_is_from": "the Materials Project"}], "energy_above_that_mixture_meV_per_atom": 4}, "structure": {"cell": {"a": 10.746}, "sites": [["Ag", "4a", 0, 0, 0], ["Cd", "4c", 0.25, 0.25, 0.25], ["Cr", "16e", 0.6265, 0.6265, 0.6265], ["Se", "16e", 0.3896, 0.3896, 0.3896], ["Se", "16e", 0.8615, 0.8615, 0.8615]], "relaxed_in": "r²SCAN", "before_relaxation": {"source": "a calculated one from the Materials Project", "space_group": "F-43m", "cell": {"a": 10.823}, "sites": [["Ag", "4a", 0, 0, 0], ["Cd", "4c", 0.25, 0.25, 0.25], ["Cr", "16e", 0.6266, 0.6266, 0.6266], ["Se", "16e", 0.3907, 0.3907, 0.3907], ["Se", "16e", 0.8606, 0.8606, 0.8606]]}}, "notes_on_the_results": {"notes": ["Through its 4 Se, Ag shares corners with 12 Cr. Through its 4 Se, Cd shares corners with 12 Cr. Through its 6 Se, Cr shares edges with 6 Cr, and corners with 3 Ag and 3 Cd.", "The formation energy is relative to fcc Ag, hcp Cd, antiferromagnetic bcc Cr and trigonal Se.", "Its Fermi level lies about 0.3 eV below a gap of about 0.7 eV, with 1 hole between them for every 14 atoms."]}, "run_times": {"relaxation_and_ground_state": ["r²SCAN single point (14 atoms, 3×3×3 k-mesh, spin-polarised): 19 s on 4 vCPUs (Intel Xeon 6975P-C).", "r²SCAN single point (14 atoms, 7×7×7 k-mesh, spin-polarised): 16 s on 16 vCPUs (AMD EPYC).", "r²SCAN relaxation (14 atoms, 5×5×5 k-mesh, spin-polarised, 5 steps): 37 s on 4 vCPUs (Intel Xeon 6975P-C).", "r²SCAN single point, 3 runs (14 atoms, light settings): from 13 s (5×5×5 k-mesh) to 23 s (128 k-points, spin-polarised) on 4 vCPUs (Intel Xeon), summing to 59 s.", "r²SCAN single point, 6 runs (spin-polarised): from 18 s (28 atoms, 64 k-points, light settings) to 76 s (28 atoms, 196 k-points) on 16 vCPUs, summing to 3.5 min.", "r²SCAN relaxation (28 atoms, 196 k-points, spin-polarised, 5 steps): 69 s on 16 vCPUs (AMD EPYC).", "r²SCAN single point with band energies, 2 runs (14 atoms, 7×7×7 k-mesh, spin-polarised): 16 s (bands at 2 k-points) and 41 s (bands at 47 k-points) on 16 vCPUs (Intel Xeon).", "Together these used 1.7 vCPU-hours."]}}